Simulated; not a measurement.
{"series": "Core levels after adsorption of the chlorosilanes on β-Si₃N₄(10-10) with 4.5 NH₂ and 4.5 NH per nm²", "what_changes": "the number of Cl", "about": "These values are gathered from the members' own records, and the series may have further members that aren't given here. A pair of members is compared in the methods that have both. The methods disagree on it if two put it in opposite orders, each by more than any stated margin, and it's otherwise too close to tell if one is within that margin. Signs are counted likewise. A percentage is null where the mean size is within the margin. Agreement between methods doesn't show that they're right.", "quantities": [{"quantity": "Si 2p3/2 binding energy from the clean face's vacuum level, in eV", "methods_and_checks": ["Plane-wave PAW DFT in VASP 6.6.1, as the difference of total energies with and without a core hole, corrected on a surface for the hole's periodic images. Each functional takes the same structure, which r²SCAN+rVV10 in our DFT code relaxed, mostly from a learned potential's proposal. Each element's binding energies are tied to one measured line, so the functionals' agreement on their size shows little, and it's their changes between members that test them. The runs have a frozen core, and on our test molecules r²SCAN's 2p shifts of Al, Si, P and S were on average 6 to 7% larger than all-electron PySCF's, by up to 0.6 eV, and some metals' were off by as large a share or more. A small shift whose initial- and final-state parts nearly cancel can be off by a larger one. A member with unlike atoms of an element gives the sort that its note names. Unless the quantity names an element, that atom can be of another element from one member to the next, as the one that binds comes first. Outside metals each face has its own zero, its vacuum level, so a change of binding energy between faces includes that of their potentials, and spectra wouldn't show it as it stands. Members can differ in their site and coverage, and their own records have the known errors."], "members": [{"member": "SiH2Cl2", "note": "2p3/2 of Si in SiH2Cl2, bonded to 2 H and 2 Cl, and to 2 N of the surface; its sort is unchecked against measurements", "r²SCAN": 105.38, "HSE06": 105.48, "PBEsol": 105.23}, {"member": "SiCl4", "note": "2p3/2 of Si in SiCl4, bonded to 4 Cl, and to 2 N of the surface; its sort is unchecked against measurements", "r²SCAN": 106.88, "HSE06": 106.99, "PBEsol": 106.66}], "agreement": {"margin": 0.1, "all methods": {"on_each_member's_sign": {"agree": 2, "disagree": 0}, "on_each_pair's_order": {"agree": 1, "disagree": 0}}, "HSE06 against r²SCAN": {"on_each_member's_sign": {"agree": 2, "disagree": 0}, "on_each_pair's_order": {"agree": 1, "disagree": 0}, "mean_difference": 0.105, "mean_absolute_difference_as_percent_of_the_mean_size": 0.1, "mean_absolute_difference_in_changes_between_members_as_percent_of_their_mean_size": 0.7}, "PBEsol against r²SCAN": {"on_each_member's_sign": {"agree": 2, "disagree": 0}, "on_each_pair's_order": {"agree": 1, "disagree": 0}, "mean_difference": -0.185, "mean_absolute_difference_as_percent_of_the_mean_size": 0.2, "mean_absolute_difference_in_changes_between_members_as_percent_of_their_mean_size": 4.7}}}, {"quantity": "shift of the named atom's line from the free molecule's, in eV", "methods_and_checks": ["Plane-wave PAW DFT in VASP 6.6.1, as the difference of total energies with and without a core hole, corrected on a surface for the hole's periodic images. Each functional takes the same structure, which r²SCAN+rVV10 in our DFT code relaxed, mostly from a learned potential's proposal. Each element's binding energies are tied to one measured line, so the functionals' agreement on their size shows little, and it's their changes between members that test them. The runs have a frozen core, and on our test molecules r²SCAN's 2p shifts of Al, Si, P and S were on average 6 to 7% larger than all-electron PySCF's, by up to 0.6 eV, and some metals' were off by as large a share or more. A small shift whose initial- and final-state parts nearly cancel can be off by a larger one. A member with unlike atoms of an element gives the sort that its note names. Unless the quantity names an element, that atom can be of another element from one member to the next, as the one that binds comes first. Outside metals each face has its own zero, its vacuum level, so a change of binding energy between faces includes that of their potentials, and spectra wouldn't show it as it stands. Members can differ in their site and coverage, and their own records have the known errors."], "members": [{"member": "SiH2Cl2", "note": "2p3/2 of Si in SiH2Cl2, bonded to 2 H and 2 Cl, and to 2 N of the surface; counted from free SiH2Cl2's Si bonded to 2 H and 2 Cl; its sort is unchecked against measurements", "r²SCAN": -3.46, "HSE06": -3.4, "PBEsol": -3.5}, {"member": "SiCl4", "note": "2p3/2 of Si in SiCl4, bonded to 4 Cl, and to 2 N of the surface; counted from free SiCl4's Si bonded to 4 Cl; its sort is unchecked against measurements", "r²SCAN": -3.32, "HSE06": -3.29, "PBEsol": -3.32}], "agreement": {"margin": 0.1, "all methods": {"on_each_member's_sign": {"agree": 2, "disagree": 0}, "on_each_pair's_order": {"agree": 1, "disagree": 0}}, "HSE06 against r²SCAN": {"on_each_member's_sign": {"agree": 2, "disagree": 0}, "on_each_pair's_order": {"agree": 1, "disagree": 0}, "mean_difference": 0.045, "mean_absolute_difference_as_percent_of_the_mean_size": 1.3, "mean_absolute_difference_in_changes_between_members_as_percent_of_their_mean_size": 21.4}, "PBEsol against r²SCAN": {"on_each_member's_sign": {"agree": 2, "disagree": 0}, "on_each_pair's_order": {"agree": 1, "disagree": 0}, "mean_difference": -0.02, "mean_absolute_difference_as_percent_of_the_mean_size": 0.6, "mean_absolute_difference_in_changes_between_members_as_percent_of_their_mean_size": 28.6}}}, {"quantity": "Cl 2p3/2 binding energy from the clean face's vacuum level, in eV", "methods_and_checks": ["Plane-wave PAW DFT in VASP 6.6.1, as the difference of total energies with and without a core hole, corrected on a surface for the hole's periodic images. Each functional takes the same structure, which r²SCAN+rVV10 in our DFT code relaxed, mostly from a learned potential's proposal. Each element's binding energies are tied to one measured line, so the functionals' agreement on their size shows little, and it's their changes between members that test them. The runs have a frozen core, and on our test molecules r²SCAN's 2p shifts of Al, Si, P and S were on average 6 to 7% larger than all-electron PySCF's, by up to 0.6 eV, and some metals' were off by as large a share or more. A small shift whose initial- and final-state parts nearly cancel can be off by a larger one. A member with unlike atoms of an element gives the sort that its note names. Unless the quantity names an element, that atom can be of another element from one member to the next, as the one that binds comes first. Outside metals each face has its own zero, its vacuum level, so a change of binding energy between faces includes that of their potentials, and spectra wouldn't show it as it stands. Members can differ in their site and coverage, and their own records have the known errors."], "members": [{"member": "SiH2Cl2", "note": "2p3/2 of Cl in SiH2Cl2, bonded to Si; its sort is unchecked against measurements", "r²SCAN": 202.2, "HSE06": 202.15, "PBEsol": 202.22}, {"member": "SiCl4", "note": "2p3/2 of Cl in SiCl4, bonded to Si; its sort is unchecked against measurements", "r²SCAN": 202.45, "HSE06": 202.42, "PBEsol": 202.49}], "agreement": {"margin": 0.1, "all methods": {"on_each_member's_sign": {"agree": 2, "disagree": 0}, "on_each_pair's_order": {"agree": 1, "disagree": 0}}, "HSE06 against r²SCAN": {"on_each_member's_sign": {"agree": 2, "disagree": 0}, "on_each_pair's_order": {"agree": 1, "disagree": 0}, "mean_difference": -0.04, "mean_absolute_difference_as_percent_of_the_mean_size": 0.0, "mean_absolute_difference_in_changes_between_members_as_percent_of_their_mean_size": 8.0}, "PBEsol against r²SCAN": {"on_each_member's_sign": {"agree": 2, "disagree": 0}, "on_each_pair's_order": {"agree": 1, "disagree": 0}, "mean_difference": 0.03, "mean_absolute_difference_as_percent_of_the_mean_size": 0.0, "mean_absolute_difference_in_changes_between_members_as_percent_of_their_mean_size": 8.0}}}, {"quantity": "shift from the substrate's own line, of a surface atom that the species has changed, in eV", "methods_and_checks": ["Plane-wave PAW DFT in VASP 6.6.1, as the difference of total energies with and without a core hole, corrected on a surface for the hole's periodic images. Each functional takes the same structure, which r²SCAN+rVV10 in our DFT code relaxed, mostly from a learned potential's proposal. Each element's binding energies are tied to one measured line, so the functionals' agreement on their size shows little, and it's their changes between members that test them. The runs have a frozen core, and on our test molecules r²SCAN's 2p shifts of Al, Si, P and S were on average 6 to 7% larger than all-electron PySCF's, by up to 0.6 eV, and some metals' were off by as large a share or more. A small shift whose initial- and final-state parts nearly cancel can be off by a larger one. A member with unlike atoms of an element gives the sort that its note names. Unless the quantity names an element, that atom can be of another element from one member to the next, as the one that binds comes first. Outside metals each face has its own zero, its vacuum level, so a change of binding energy between faces includes that of their potentials, and spectra wouldn't show it as it stands. Members can differ in their site and coverage, and their own records have the known errors."], "members": [{"member": "SiH2Cl2", "note": "1s of surface N bonded to 2 H and Si, and to Si of the species; its sort is unchecked against measurements", "r²SCAN": 2.06, "HSE06": 2.04, "PBEsol": 1.91}, {"member": "SiCl4", "note": "1s of surface N bonded to 2 H and Si, and to Si of the species; its sort is unchecked against measurements", "r²SCAN": 2.0, "HSE06": 2.0, "PBEsol": 1.84}], "agreement": {"margin": 0.1, "all methods": {"on_each_member's_sign": {"agree": 2, "disagree": 0}, "on_each_pair's_order": {"agree": 0, "disagree": 0, "too_close_to_tell": 1}}, "HSE06 against r²SCAN": {"on_each_member's_sign": {"agree": 2, "disagree": 0}, "on_each_pair's_order": {"agree": 0, "disagree": 0, "too_close_to_tell": 1}, "mean_difference": -0.01, "mean_absolute_difference_as_percent_of_the_mean_size": 0.5, "mean_absolute_difference_in_changes_between_members_as_percent_of_their_mean_size": null}, "PBEsol against r²SCAN": {"on_each_member's_sign": {"agree": 2, "disagree": 0}, "on_each_pair's_order": {"agree": 0, "disagree": 0, "too_close_to_tell": 1}, "mean_difference": -0.155, "mean_absolute_difference_as_percent_of_the_mean_size": 7.6, "mean_absolute_difference_in_changes_between_members_as_percent_of_their_mean_size": null}}}]}